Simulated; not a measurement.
{"fragment": "HN(CH3)2", "formula": "C2H7N", "face": "TaSi₂(10-12)", "about": "Part of a network of reactions for the thermal atomic layer deposition of TaSi2 on itself. The slab was cut from the crystal at rev-vdW-DF2's lattice (a = 4.800, c = 6.586 Å), and is 7.6 Å thick, with its lowest 52% of atoms held and Si outermost. In rev-vdW-DF2 it had the lowest surface energy of 24 endings of 6 low-index faces that aren't polar, each in its smallest cell, at chemical potentials midway between those of the film's equilibria with its two neighbouring solids. In rev-vdW-DF2's tests of this slab with Cl, CO and an adatom, a finer k-mesh than the energies' moved an energy of adsorption by up to 0.009 eV (0.6%), a wider cell (where the site was the same) by 0.01 eV (0.7%), and more held layers by 0.06 eV (3.8%), where the percentages are of those energies' mean size.", "method": "Plane-wave PAW DFT. rev-vdW-DF2 made the structures and vibrations, from starts that learned potentials proposed, and r²SCAN+rVV10, optB88-vdW and RPBE are single points on those structures. optB88-vdW is close kin to rev-vdW-DF2, so their agreement shows little, and RPBE has no dispersion, so it binds large fragments too weakly. A star marks what is adsorbed. Each fragment is alone in its cell on a clean face, where a film that grows is crowded and rough. Energies are electronic, with no zero-point energy unless they say so. The slab is Ta27Si60, with its lowest 45 atoms held, in a cell of 1.53 nm² by 25 Å, with a dipole correction. Its k-mesh is 2×2 shifted for structures and 3×3 shifted for energies, which are extrapolated from a Gaussian smearing of 0.2 eV. Each energy had a search for lower electronic states. rev-vdW-DF2's also tested for a magnet, and the other methods have spin only where it found one. Free molecules and solids were relaxed in rev-vdW-DF2 too, in cells and meshes of their own, and each method has one cutoff for them and the slab. Atoms count as bonded within 1.22 times the sum of their covalent radii plus 0.1 Å, and hollows of different stacking aren't told apart. Wavenumbers are with the slab held still, so by the reduced mass the stretch of a bond to one of its atoms is too low, by up to about half where that atom is much the lighter.", "search": "The learned potential PET-MAD relaxed 112 starts, which were made by docking it at random sites. It then tried 64 changes to the lowest. Another learned potential relaxed 144 more starts. DFT relaxed 5 of the proposed structures.", "known_errors": ["Against 9 binding energies of H, O and small molecules on Ru, Rh and Ir, derived from measurements, the mean absolute error was 0.33 eV (29% of the mean size) in rev-vdW-DF2, 0.49 (43%) in r²SCAN+rVV10, 0.33 (29%) in optB88-vdW and 0.29 (25%) in RPBE. In rev-vdW-DF2, all of them were too strong. RPBE's error is mostly that of NH₃ and two alkanes, which it binds too weakly or not at all. In rev-vdW-DF2, 7 differences between them of over 0.2 eV (0.61 on average) were 25% off, and 100% had the right sign. So rev-vdW-DF2 missed our pass mark (0.2 eV and 25%, with differences under 50% off and 85% right in sign). Trends between faces are barely tested. No measured case had a halogen, a precursor or a large ligand, or was on Mo or a compound.", "A random 75 early fragments were searched again, about three times as hard and from another seed. In rev-vdW-DF2 that found a state over 0.1 eV lower (3% of a mean formation energy) in 6 of them, by at most 0.8 eV. The larger ones among them had had about 50 to 65 starts on PET-MAD, where later ones have 112."], "adsorption_energy_eV": {"reaction": "HN(CH3)2(g) → HN(CH3)2*", "rev-vdW-DF2": -1.19, "r²SCAN+rVV10": -1.3, "optB88-vdW": -1.21, "RPBE": -0.49, "range": "0.81 eV, 77% of their mean size (0.11 eV without RPBE)", "signs": "agree"}, "formation_energy_eV": {"reaction": "2 CH4(g) + NH3(g) → HN(CH3)2* + 2 H2(g)", "rev-vdW-DF2": 0.7, "r²SCAN+rVV10": 0.81, "optB88-vdW": 0.67, "RPBE": 1.7, "range": "1.03 eV, 106% of their mean size (0.14 eV without RPBE)", "signs": "agree"}, "desorption": {"about": "Whole, by detailed balance with an ideal gas, assuming that every collision sticks with no barrier, on 15 sites a nm². It may react sooner. The adsorbate's atoms vibrate harmonically on a rigid slab, with imaginary modes and those under 50 cm⁻¹ raised to that, which understates the entropy of what is loosely bound.", "°C": [200, 300, 400], "rev-vdW-DF2_zero_point_change_on_adsorbing_eV": 0.08, "free_energy_of_adsorption_at_10_Pa_eV": {"rev-vdW-DF2": [0.1, 0.35, 0.59], "r²SCAN+rVV10": [-0.01, 0.24, 0.48], "optB88-vdW": [0.08, 0.33, 0.58], "RPBE": [0.8, 1.04, 1.29]}, "log10_rate_constant_per_s": {"rev-vdW-DF2": [5.1, 7.1, 8.4], "r²SCAN+rVV10": [4.0, 6.1, 7.6], "optB88-vdW": [5.0, 6.9, 8.3], "RPBE": [12.6, 13.2, 13.7], "range": [8.6, 7.1, 6.1], "range_without_RPBE": [1.1, 1.0, 0.8]}}, "in_rev-vdW-DF2": {"bonded": "N to 1 Si", "bonds_to_the_slab_Å": {"N5–Si(s)": [2.05]}, "own_bonds_Å": {"C1–N5": 1.49, "N5–C7": 1.48}, "bader_charge_e": 0.02, "bader_charges_e": {"C1": 0.28, "N5": -1.15, "C7": 0.28}, "work_function_eV": {"clean": 4.94, "with_it": 4.04}, "largest_move_of_a_slab_atom_Å": 0.15, "wavenumbers_cm-1": "45 54 74 181 216 231 235 390 418 862 986 996 1032 1090 1188 1225 1383 1386 1411 1429 1440 1447 1448 2938 2944 3017 3018 3031 3035 3299", "poses_and_their_eV_above_it_on_the_structures_mesh": [["N to 1 Si", 0.0], ["N to 1 Si", 0.07], ["N to 1 Si", 0.1], ["N to 1 Ta", 0.16]], "structure_Å": "C1 0.00 0.00 2.67; H2 0.24 -0.22 3.72; H3 -0.78 0.78 2.61; H4 -0.37 -0.91 2.17; N5 1.21 0.49 1.96; H6 1.90 -0.27 1.88; C7 1.83 1.64 2.67; H8 2.01 1.39 3.72; H9 2.77 1.90 2.18; H10 1.14 2.50 2.59; Si(s) 0.74 0.97 0.03"}, "run_times": ["a search for a fragment's poses with the learned potential PET-MAD (97 atoms): 518 s on 16 vCPUs (AMD EPYC).", "relaxations with a learned potential, and not DFT (97 atoms): 23 s on one shared H100.", "rev-vdW-DF2 relaxation of a slab, 6 runs (87 to 97 atoms): 36 to 1,081 s each on 16 vCPUs (AMD EPYC, Intel Xeon).", "rev-vdW-DF2 single point on a slab, with a search for lower electronic states, 3 runs (87 to 97 atoms): 24 to 328 s each on 16 vCPUs (AMD EPYC).", "r²SCAN+rVV10 single point on a slab, with a search for lower electronic states, 2 runs (87 to 97 atoms): 135 to 194 s each on 16 vCPUs (AMD EPYC).", "optB88-vdW single point on a slab, with a search for lower electronic states, 2 runs (87 to 97 atoms): 43 to 59 s each on 16 vCPUs (AMD EPYC).", "RPBE single point on a slab, with a search for lower electronic states, 2 runs (87 to 97 atoms): 48 to 62 s each on 16 vCPUs (AMD EPYC).", "rev-vdW-DF2 force constants of an adsorbate by finite differences in the DFT code, 2 runs (97 atoms): 1,129 to 1,387 s each on 16 vCPUs (Intel Xeon)."]}